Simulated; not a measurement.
{"formula": "BiAs2S4", "space_group": "P1", "property": "refractive index and optical absorption", "method": {"name": "r²SCAN+rVV10 by independent particles, moved to HSE06's gap, without excitons, local fields, phonons or spin–orbit coupling", "program": "dft", "known_error": "In our tests on 54 crystals with direct gaps over 1.2 eV, it missed the refractive index measured below the gap by 3% on average, while Abbe numbers were about a quarter too high, and absorption near the edge was often only half the measured."}, "notes": ["Local fields, which are strong in a molecule or a molecular ion, would lower the index most along its bonds, and can halve the birefringence. If p, d or f levels of Bi form a band edge, spin–orbit coupling mixes them, which can brighten a weak or forbidden transition, though not one that parity forbids.", "The onsets share the error of HSE06's gap. In our tests on 56 compounds of Tl, Pb or Bi, HSE06 without spin–orbit coupling missed the measured gap by 0.5 eV on average, and was usually too wide.", "Coordinates of k are in the reciprocal axes of the conventional cell.", "The remaining notes are on the crystal's structure and ground state.", "Without spin–orbit coupling, the gap in r²SCAN+rVV10 of a compound of Pb, Bi or Po can be far wider than the real one, as it is in PbTe and Bi₂Te₃.", "With spin–orbit coupling a gap in r²SCAN+rVV10 is usually too narrow, so it needn't be nearer the real one than the gap without."], "caution": "Some of these results are doubtful; see the notes after them.", "values": {"refractive_index_at_long_wavelengths": 3.11, "electronic_permittivity": 9.69, "refractive_index_at_589_nm": 3.85, "refractive_index_at_589_nm_by_polarisation": {"at 43° from b": 3.56, "at 20° from a": 3.79, "at 46° from c": 4.18}, "birefringence_at_long_wavelengths": 0.329, "birefringence_at_589_nm": 0.617, "abbe_number": null, "onset_of_direct_absorption_at_1_per_μm_eV": 1.99, "onset_above_band_gap_eV": 0.14, "onset_of_direct_absorption_at_10_per_μm_eV": 2.3, "direct_absorption_at_589_nm_per_μm": 3.9, "efficiency_of_an_ideal_solar_cell_0.5_μm_thick_by_direct_absorption_percent": 21.1}, "structure": {"cell": {"a": 7.033, "b": 7.358, "c": 7.817, "alpha": 98.87, "beta": 109.88, "gamma": 108.39}, "sites": [["Bi", "1a", 0, 0, 0], ["Bi", "1a", 0.2053, 0.4585, 0.7309], ["As", "1a", 0.1472, 0.7736, 0.4078], ["As", "1a", 0.626, 0.3143, 0.3332], ["As", "1a", 0.6443, 0.2437, 0.8476], ["As", "1a", 0.6498, 0.6596, 0.4596], ["S", "1a", 0.2532, 0.7986, 0.1764], ["S", "1a", 0.3595, 0.2219, 0.5792], ["S", "1a", 0.3915, 0.2979, 0.0425], ["S", "1a", 0.5547, 0.9369, 0.8821], ["S", "1a", 0.8205, 0.8031, 0.2839], ["S", "1a", 0.863, 0.1572, 0.693], ["S", "1a", 0.9212, 0.6924, 0.7318], ["S", "1a", 0.9773, 0.4051, 0.3378]], "relaxed_in": "r²SCAN+rVV10", "starting_structure": "a calculated one from the Alexandria database"}, "ground_state": {"method": "r²SCAN+rVV10", "program": "dft", "energy_above_hull_meV_per_atom": 90, "magnetic_order": "none"}, "notes_on_the_results": {"notes": ["Every transition is moved up by 0.41 eV, which makes the least direct gap 1.95 eV, as in HSE06. The band gap in HSE06 is 1.84 eV, and without phonons nothing is absorbed between the two.", "The transition across r²SCAN+rVV10's least direct gap, at a point near k = (0.06, 0.46, −0.52), is weak: its Kane energy 2|p|²/m is 0.10 eV, as a mean over polarisations. The first transition at that point whose mean Kane energy is 1 eV or more lies 0.78 eV higher.", "The polarisations' onsets lie close together: their spread, from where one reaches 1 per μm to where all do, is 0.05 eV.", "Up to 9 eV, the mean ε₂, smoothed, has a peak of 13 at 3.7 eV.", "Light of 589 nm lies above the direct gap, so the index there is the real part of a complex one, which we haven't tested and which can change fast with the wavelength. The mean index rises by 0.4226 from 656 to 486 nm, for an Abbe number of 6.8, which doesn't count, since the crystal absorbs at or near those wavelengths.", "Sunlight (AM1.5G) offers 18.4 mA/cm² above the band gap of 1.84 eV, of which a film 500 nm thick on a mirror, with no reflection at its front, absorbs 14.9 by direct transitions. With only the radiative loss of a perfect absorber with that gap, a film's efficiency would be 21.1%.", "Spin–orbit coupling, which is left out, narrows the least direct gap by 0.47 eV, and may move the onsets by as much. The absorption at 589 nm could then be much stronger. A solar cell's efficiency could be far from this one."]}, "run_times": {"this_property": ["HSE06 single point with band energies (14 atoms, 48 k-points, bands at 10 k-points): 53 s on 32 vCPUs (AMD EPYC).", "r²SCAN+rVV10 single point with independent-particle optics, 2 runs (14 atoms, 4×4×4 k-mesh): 30 s (1 k-point for the optics, 25 empty bands) and 3.7 min (64 empty bands) on 16 vCPUs (AMD EPYC).", "Together these used 95 vCPU-minutes."]}}